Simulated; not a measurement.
{"formula": "Na3Ca2WO6", "space_group": "C2/m", "property": "effective masses", "method": {"name": "r²SCAN+U without spin–orbit coupling or phonons, as the bare bands' conductivity masses, averaged over each edge's carriers at 300 K", "program": "The DFT code and BoltzTraP2 26.3.1"}, "notes": ["A carrier's mass is the harmonic mean over directions.", "The distance to the next band is the least at one k-point, among the states within 0.1 eV of the edge.", "Spin–orbit coupling on its heavy atoms can change the masses markedly.", "The moments are held in their order, which a real crystal may have lost at 300 K. Another order, even of nearly the same energy, can halve or double a heavy mass.", "Values are capped at 50 mₑ. A heavier mass is only rough, and the interpolation's noise can make it far too light.", "These masses can depend strongly on the U, and with the same U two codes differed by a quarter in one of our tests. Real carriers in such a crystal may hop as small polarons, which are left out.", "The remaining notes are on the crystal's structure and ground state.", "The gap in r²SCAN+U may be too narrow, but a U on Mo or W can also open a gap in a crystal that is really a metal.", "The magnetic orders were compared without spin–orbit coupling, which is strong on W, and can change which is lowest.", "r²SCAN+U can choose the wrong magnetic order, or give one to a crystal that really has none.", "A U can give moments to a compound with one d electron that really has none, as it does the metal SrVO₃, and VO₂, whose ions really pair."], "caution": "Some of these results are doubtful; see the notes after them.", "structure": {"cell": {"a": 5.706, "b": 9.881, "c": 5.731, "beta": 109.54}, "sites": [["Na", "2a", 0, 0, 0], ["Na", "4g", 0, 0.3327, 0], ["Ca", "4h", 0, 0.17, 0.5], ["W", "2d", 0, 0.5, 0.5], ["O", "4i", 0.2864, 0, 0.6999], ["O", "8j", 0.2221, 0.3519, 0.7169]], "relaxed_in": "r²SCAN+U (U = 3 eV on W)", "starting_structure": "a calculated one, made by putting other elements into a structure from the Materials Project or the Crystallography Open Database and relaxing it with the learned potential PET-OMat"}, "values": {"electron_mass_mₑ": 4.6, "electron_masses_by_direction_mₑ": {"along a": 2.6, "along b": 6.5, "normal to the ab plane": 8.4}, "electron_density_of_states_mass_mₑ": 5.5, "effective_density_of_conduction_states_at_300_K_per_cm3": 3.2e+20, "distance_to_the_next_conduction_band_of_its_spin_eV": 0.08, "hole_mass_mₑ": 36, "hole_masses_by_direction_mₑ": {"along b": 19, "at 13° from the normal to the bc plane": 41, "at 13° from c": "over 50"}, "hole_density_of_states_mass_mₑ": 21, "effective_density_of_valence_states_at_300_K_per_cm3": 2.5e+21, "distance_to_the_next_valence_band_of_its_spin_eV": 2.19}, "ground_state": {"method": "r²SCAN+U", "program": "dft", "energy_above_hull_meV_per_atom": 30, "magnetic_order": "antiferromagnetic"}, "notes_on_the_results": {"notes": ["Holes: 19.4 mₑ along b, 40.8 at 13° from the normal to the bc plane and 130 at 13° from c, with a harmonic mean of 35.8. Their density-of-states mass, with all bands and valleys, is 21.3 mₑ. At the edge's own wavevector, the next band of its spin lies 2.47 eV lower. Among the states within 0.1 eV of the edge, that vertical distance falls to about 2.19 eV.", "The magnetic cell is twice as large as the crystal's primitive cell. That folds the bands, so the next band can be the same one, brought from another wavevector.", "The remaining notes are on the crystal's structure and ground state.", "The lowest calculated mixture of competing phases rests on the fitted energy of W, with which that metal's compounds are usually off by 0.1 eV for each of its atoms, and seldom by over 0.3. Alloys and other metal-rich compounds of W are left out in r²SCAN+U, and one of them might lower the mixture."], "on_the_method": {"known_error": "We have no test on magnets or on bands as narrow as its electrons' and holes', whose masses depend strongly on the functional and the U, and whose real carriers often hop as small polarons."}}, "run_times": {"this_property": ["r²SCAN+U single point with band energies, 5 runs (24 atoms, 147 k-points, spin-polarised): from 18 s (bands at 1 k-point) to 60 s (bands at 320 k-points) on 16 vCPUs (AMD EPYC), summing to 3.5 min.", "BoltzTraP2, band interpolation and Boltzmann transport (24 atoms, 8 bands, 275 irreducible k-points): 4 s on 4 vCPUs (AMD EPYC).", "Together these used 56 vCPU-minutes."]}}